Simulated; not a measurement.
{"formula": "Mo3S4", "space_group": "R-3", "property": "core-level shift in X-ray photoemission", "of": {"line": "Mo 3d", "reference": "molybdenum, in space group 229"}, "method": {"name": "r²SCAN without spin–orbit coupling, with a core electron lifted to the Fermi level on one atom in a supercell of 28 atoms, and the valence electrons relaxed (ΔSCF). Our own script subtracts the reference crystal's result", "program": "VASP 6.6.1", "known_error": "In our tests on 43 lines of metals it missed the measured shifts by 0.3 eV on average, and Pd's and Pt's in intermetallics were about 0.6 too high."}, "notes": ["A positive shift is a higher binding energy than the reference's. The initial-state part is from the level's depth in the ground state, and the screening part is positive where the hole is screened less well than in the reference. Satellites, vibrations and surfaces are left out.", "The level's depth is from the crystal's own cell, and the screening part from two runs of the supercell with the same settings, with the hole and without. There the hole's atom is a species of its own, and the others may have softer PAW files.", "The reference was calculated at its measured structure."], "caution": "The crystal's structure or ground state is in some doubt; see the notes after the results.", "values": {"binding_energy_from_the_fermi_level_eV": 227.58, "binding_energy_shift_eV": -0.32, "initial_state_part_eV": -0.15, "screening_part_eV": -0.16, "counted_from": "the Fermi level", "reference_counted_from": "the Fermi level"}, "structure": {"cell": {"a": 9.243, "c": 10.955}, "sites": [["Mo", "18f", 0.0137, 0.1743, 0.3896], ["S", "6c", 0, 0, 0.2206], ["S", "18f", 0.019, 0.3785, 0.2476]], "relaxed_in": "r²SCAN", "starting_structure": "a measured one from the Crystallography Open Database"}, "ground_state": {"method": "r²SCAN", "program": "our DFT code", "energy_above_hull_meV_per_atom": 51, "magnetic_order": "none"}, "notes_on_the_results": {"notes": ["The remaining notes are on the crystal's structure and ground state.", "Only estimates put some other structures of this formula higher, so one may still be lower. They rest on stored DFT results in our DFT code's r²SCAN+rVV10, shifted by a fit to the scale of our DFT code's r²SCAN. Only the shift depends on structures that a learned potential relaxed."]}, "run_times": {"this_property": ["VASP, r²SCAN ground state with its core levels, 2 runs: 26 s (1 atom, 24×24×24 k-mesh) and 2.7 min (14 atoms, 324 k-points) on 16 vCPUs (AMD EPYC).", "VASP, r²SCAN ΔSCF core-level binding energy from a ground state and a core-hole run, 2 runs: 4.3 min (27 atoms, 4×4×4 k-mesh) and 10 min (28 atoms, 50 k-points) on 16 vCPUs (AMD EPYC).", "Together these used 4.7 vCPU-hours.", "Its runs, timed or not, include those on its reference."]}}